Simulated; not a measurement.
{"formula": "Pb2ZrTiO6", "space_group": "P4mm", "property": "band gap", "method": {"name": "HSE06, without phonons or spin–orbit coupling, but for the values that name the coupling", "program": "dft", "known_error": "In our tests on 25 oxides of early transition metals to which it gave 2 to 4 eV, HSE06 missed the measured gap, mostly an edge of absorption, by 0.4 eV on average, and was usually too wide."}, "notes": ["The change that spin–orbit coupling makes to the gap is from HSE06 made self-consistent with it."], "structure": {"cell": {"a": 5.646, "c": 4.325}, "sites": [["Pb", "2c", 0.5, 0, 0], ["Zr", "1a", 0, 0, 0.4383], ["Ti", "1b", 0.5, 0.5, 0.4484], ["O", "1a", 0, 0, 0.8945], ["O", "1b", 0.5, 0.5, 0.8512], ["O", "4d", 0.2583, 0.2583, 0.3533]], "relaxed_in": "r²SCAN", "starting_structure": "a calculated one from the Materials Project"}, "values": {"band_gap_eV": 3.47, "gap_type": "indirect", "valence_top_at": "M", "conduction_bottom_at": "Z", "least_direct_gap_eV": 3.94, "least_direct_gap_at": "M", "band_gap_with_spin_orbit_eV": 3.19, "least_direct_gap_with_spin_orbit_eV": 3.65}, "ground_state": {"method": "r²SCAN", "program": "dft", "energy_above_hull_meV_per_atom": 21, "band_gap_eV": 2.8, "band_gap_with_spin_orbit_eV": 2.62, "magnetic_order": "none"}, "notes_on_the_results": {"notes": ["The remaining notes are on the crystal's structure and ground state.", "The crystal's relaxation began in space group P1 with 10 atoms in the primitive cell, and ended within 0.03 Å of the higher symmetry of space group P4mm."]}, "run_times": {"this_property": ["HSE06 single point with band energies, 2 runs (10 atoms): 16 s (64 k-points, bands at 2 k-points) and 18 s (36 k-points, bands at 3 k-points) on 16 vCPUs (AMD EPYC).", "HSE06+SOC single point with band energies (10 atoms, 36 k-points, bands at 3 k-points): 1.9 min on 16 vCPUs (AMD EPYC).", "Together these used 39 vCPU-minutes."]}}